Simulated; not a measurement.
{"formula": "NaIn(IO3)4", "space_group": "P2_1/c", "property": "relaxed structure and formation energy", "method": {"name": "r²SCAN+rVV10", "program": "our DFT code", "known_error": "On layered crystals in our tests, it missed measured formation enthalpies by 0.08 eV per atom and volumes by 1.9% on average. Its competing phases and elements may have used any of our builds. Put on one zero, their energies agreed within 0.13 meV per atom in nine of ten, but about one magnetic run in fifty ended in another state."}, "notes": ["A learned potential took the relaxation's first steps, and DFT finished it. No distortion of lower symmetry was looked for, except any that an order of spins or orbitals brings, so the crystal may be unstable against one.", "The values with spin–orbit coupling rest on a further run, with no atom moved. All the others leave it out. In our tests on six compounds, our DFT code and VASP differed by 0.01 eV per atom on average in the coupling's effect on the formation energy.", "The hull is built from a list of measured and predicted phases of these elements, in the same method. Most of those were relaxed by a learned potential and then loosely by DFT, which in a few left the potential's cell as it was.", "A label such as I1 counts that element's sites, in the structure's order.", "The formation energy is relative to bcc Na, fcc In, solid I₂ and O₂ molecules.", "Our list of phases has no other structure of this formula, so none was compared.", "The gap in r²SCAN+rVV10 is typically 20 to 30% too narrow, by our tests."], "structure": {"cell": {"a": 7.222, "b": 4.897, "c": 15.388, "beta": 101.09}, "sites": [["Na", "2a", 0, 0, 0], ["In", "2b", 0.5, 0, 0], ["I", "4e", 0.1672, 0.0753, 0.3371], ["I", "4e", 0.3169, 0.5125, 0.1413], ["O", "4e", 0.0469, 0.7336, 0.7066], ["O", "4e", 0.1026, 0.1615, 0.5953], ["O", "4e", 0.2448, 0.1799, 0.9277], ["O", "4e", 0.2978, 0.7436, 0.5481], ["O", "4e", 0.3279, 0.188, 0.2665], ["O", "4e", 0.496, 0.2118, 0.6078]], "relaxed_in": "r²SCAN+rVV10", "before_relaxation": {"source": "a calculated one from the Materials Project", "space_group": "P2_1/c", "cell": {"a": 7.315, "b": 5.085, "c": 15.839, "beta": 101.21}, "sites": [["Na", "2a", 0, 0, 0], ["In", "2b", 0.5, 0, 0], ["I", "4e", 0.1671, 0.0941, 0.3363], ["I", "4e", 0.3189, 0.5078, 0.1373], ["O", "4e", 0.0489, 0.7266, 0.7067], ["O", "4e", 0.1025, 0.1539, 0.5912], ["O", "4e", 0.2443, 0.1722, 0.9272], ["O", "4e", 0.3013, 0.7396, 0.5503], ["O", "4e", 0.3308, 0.1978, 0.2685], ["O", "4e", 0.4973, 0.2084, 0.6036]]}}, "values": {"formation_energy_eV_per_atom": -0.771, "energy_above_hull_meV_per_atom": 0, "cohesive_energy_eV_per_atom": 3.2, "band_gap_eV": 3.65, "gap_is_direct": false, "least_direct_gap_eV": 3.74, "density_g_per_cm3": 5.21, "volume_Å3_per_atom": 14.84, "magnetic_order": "none", "formation_energy_with_spin_orbit_eV_per_atom": -0.756, "band_gap_with_spin_orbit_eV": 3.59, "least_direct_gap_with_spin_orbit_eV": 3.69, "dimensions_of_bonding": 3, "is_polar": false, "nearest_neighbours_Å": {"I–O": 1.79, "In–O": 2.13, "Na–O": 2.24}, "neighbours": {"Na": "6 O (2 at 2.24, 2 at 2.43 and 2 at 2.45 Å) [NaO₆ octahedron, angles 69 to 111°]", "In": "6 O (2 at 2.13, 2 at 2.15 and 2 at 2.18 Å) [InO₆ octahedron, angles 80 to 100°]", "I1": "3 O (2 at 1.82 and 1 at 1.84 Å) [IO₃ trigonal pyramid]", "I2": "4 O (3 at 1.79 to 1.85 and 1 at 2.49 Å) [IO₃ trigonal pyramid]", "O1": "1 I at 1.82 Å", "O2": "1 I at 1.79 Å and 1 Na at 2.24 Å", "O3 and O4": "1 I at 1.84 to 1.85 Å, 1 In at 2.13 to 2.15 Å (I–O–In 133 to 140°) and 1 Na at 2.43 to 2.45 Å", "O5": "2 I at 1.82 and 2.49 Å (137° apart)", "O6": "1 I at 1.84 Å and 1 In at 2.18 Å (I–O–In 135°)"}, "shortest_distances_of_other_pairs_Å": {"Na–In": 3.61}, "lowest_mixture_of_other_formulas": [{"formula": "In(IO3)3", "space_group": "R-3", "share_of_atoms": 0.722, "formation_energy_eV_per_atom": -0.663, "structure_is_from": "the Materials Project"}, {"formula": "NaIO3", "space_group": "Pnma", "share_of_atoms": 0.278, "formation_energy_eV_per_atom": -1.011, "structure_is_from": "the Materials Project"}], "energy_above_that_mixture_meV_per_atom": -12}, "notes_on_the_results": {"notes": ["Through its 6 O, Na shares edges with 2 In, and corners with 6 I. Through its 6 O, In shares edges with 2 Na, and corners with 6 I. Through its 3 O, I1 shares corners with 1 Na, 1 In and 1 I (I–O–I 137°). Through its 4 O, I2 shares corners with 2 Na, 2 In and 1 I (I–O–I 137°).", "The strongest bonds, judged by their lengths, form a three-dimensional network, which would be layers without the I–O bonds of 2.49 Å or more.", "The relaxed crystal is itself among the listed phases, one from the Materials Project, and the Materials Project or the COD lists a sample in its space group.", "No moments survive from a start with parallel spins.", "The band gap is indirect, from the zone-boundary point k = (0.5, 0, 0) to a point near k = (0.5, 0.33, 0). The least direct gap lies at a point near k = (0.47, 0.31, 0.02). Here k is in the reciprocal axes of the conventional cell."]}, "run_times": {"relaxation_and_ground_state": ["The learned potential PET-MAD, first guess at the structure, which DFT may not use (36 atoms): 12 s on 4 vCPUs (Intel Xeon).", "Our DFT code, r²SCAN+rVV10 single point, 2 runs (36 atoms): 18 s (24 k-points, spin-polarised) and 19 s (80 k-points) on 16 vCPUs (AMD EPYC).", "Our DFT code, r²SCAN+rVV10 single point (36 atoms, 12 k-points): 16 s on 4 vCPUs (AMD EPYC).", "Our DFT code, r²SCAN+rVV10 relaxation (36 atoms, 24 k-points, 10 steps): 28 s on 16 vCPUs (AMD EPYC).", "Our DFT code, r²SCAN+rVV10 single point with band energies, 3 runs (36 atoms, 24 k-points): from 18 s (bands at 39 k-points) to 20 s (bands at 56 k-points) on 16 vCPUs (AMD EPYC), summing to 56 s.", "Our DFT code, r²SCAN+rVV10+SOC single point with band energies (36 atoms, 12 k-points, bands at 15 k-points): 28 s on 16 vCPUs (AMD EPYC).", "Together these used 42 vCPU-minutes."]}}